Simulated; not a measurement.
{"fragment": "Cp", "formula": "C5H5", "covered_by": "I*, 3 in the cell, or 3.0 a nm²", "abbreviations": {"Cp": "cyclopentadienyl, C5H5"}, "face": "Rh(111)", "about": "Part of a network of reactions for the thermal atomic layer deposition of Rh on itself. The slab was cut from the crystal at rev-vdW-DF2's lattice (a = 3.811 Å), and is 6.6 Å thick, with its lowest 50% of atoms held. In rev-vdW-DF2's tests of this slab with Cl, CO and an adatom, a finer k-mesh than the energies' moved an energy of adsorption by up to 0.01 eV (0.6%), a wider cell (where the site was the same) by 0.04 eV (2.1%), and more held layers by 0.06 eV (3.0%), where the percentages are of those energies' mean size. The clean slab has no moment in rev-vdW-DF2, but r²SCAN+rVV10 has a magnetic state that is 3 meV an atom lower, which isn't used.", "method": "Plane-wave PAW DFT in our DFT code. rev-vdW-DF2 made the structures and vibrations, from starts that learned potentials proposed, and r²SCAN+rVV10, optB88-vdW and RPBE are single points on those structures. optB88-vdW is close kin to rev-vdW-DF2, so their agreement shows little. RPBE has no dispersion, so it binds large fragments too weakly, to the slab and to each other. A star marks what is adsorbed. Energies are electronic, with no zero-point energy unless they say so. PET-MAD ran with D3 dispersion. The slab is Rh64, with its lowest 32 atoms held, in a cell of 1.01 nm² by 22.5 Å, with a dipole correction. Its k-mesh is 2×2 shifted for structures and 3×3 shifted for energies, which are extrapolated from a Gaussian smearing of 0.2 eV. Each energy had a search for lower electronic states. rev-vdW-DF2's also tested for a magnet, and the other methods have spin only where it found one. In a bond or a structure the slab's atoms are marked (s) and the layer's (l), and z is from the slab's highest atom under the layer alone. Atoms count as bonded within 1.22 times the sum of their covalent radii plus 0.1 Å, and hollows of different stacking aren't told apart. Wavenumbers are with the slab held still, so by the reduced mass the stretch of a bond to one of its atoms is too low, by up to about half where that atom is much the lighter. The layer is held still too, so the stretch of a heavy atom's bond to one of its light atoms can be several times too low. The layer's copies are spectators, and whatever the equation names is added to them. Every structure has that same count, which stay whole on the slab but are arranged anew, and its energy is taken against the layer alone, as its own search arranged it, which needn't be the lowest way. What is added can squeeze the spectators into the rest of a small cell, which can cost more than on a wide face at this coverage. Only a metal atom that is added, bare or in a complex, may bond to spectators, and not if one of its ligands is their like. Any other bond to one counts as another species, and so as another step. Whether such a layer would form, or last at a process's temperature, isn't tested here.", "the_layer_alone_in_rev-vdW-DF2": {"copies_by_their_bonds": {"I to 3 Rh": 3}}, "known_errors": ["Against 9 binding energies of H, O and small molecules on Ru, Rh and Ir, derived from measurements, the mean absolute error was 0.33 eV (29% of the mean size) in rev-vdW-DF2, 0.49 (43%) in r²SCAN+rVV10, 0.33 (29%) in optB88-vdW and 0.29 (25%) in RPBE. In rev-vdW-DF2, all of them were too strong. RPBE's error is mostly that of NH₃ and two alkanes, which it binds too weakly or not at all. In rev-vdW-DF2, 7 differences between them of over 0.2 eV (0.61 on average) were 25% off, and 100% had the right sign. So rev-vdW-DF2 missed our pass mark (0.2 eV and 25%, with differences under 50% off and 85% right in sign). Trends between faces are barely tested. No measured case had a halogen, a precursor or a large ligand, or was on Mo or a compound.", "That check is of clean faces. Among spectators only two values were checked, water's binding among O on Ru and CO's barrier to burning among O on Rh (with 0.44 of a layer, against the measured 0.5), and the mean absolute error was 0.18 eV (20% of the mean size) in rev-vdW-DF2, 0.33 (37%) in r²SCAN+rVV10, 0.18 (21%) in optB88-vdW and 0.27 (30%) in RPBE. These are too few for a pass.", "A lower arrangement may exist. A fragment that is no step's reactant has seldom had such a start.", "Of 161 random states and tops on covered faces, a search twice as long from another seed found one lower by over 0.1 eV for 29 (18%), by 1.12 eV at most, and only a higher one for 25. It found one for 1 of the 2 that had none.", "In 14 random cases with no spin in the narrower cells, VASP's r²SCAN+rVV10 gave the saddles' heights over their two ends within 0.008 eV of this program's on average (1.0% of their mean size), and 0.04 eV at worst."], "search": "The learned potential PET-MAD relaxed 56 starts, and then 32 changes to the lowest. Some were set aside, as it broke up (1 start). Another learned potential relaxed the lowest again. DFT relaxed 5 of the proposed structures.", "reaction": "5 CH4(g) → (Cp)* + 7.5 H2(g)", "its_energy_eV": {"covered": {"rev-vdW-DF2": 3.76, "r²SCAN+rVV10": 4.19, "optB88-vdW": 3.8, "RPBE": 5.82, "range": "2.06 eV, 47% of their mean size (0.43 eV without RPBE)", "signs": "agree"}, "clean": {"rev-vdW-DF2": 3.6, "r²SCAN+rVV10": 4.01, "optB88-vdW": 3.69, "RPBE": 5.55}}, "rise_from_the_clean_face_eV": {"rev-vdW-DF2": 0.16, "r²SCAN+rVV10": 0.17, "optB88-vdW": 0.1, "RPBE": 0.27, "range": "0.17 eV, 97% of their mean size (0.07 eV without RPBE)", "signs": "agree"}, "in_rev-vdW-DF2": {"bonded": "C to 1 Rh (×5)", "bonded_on_the_clean_face": "C to 1 Rh (×5)", "bonds_to_the_slab_Å": {"C1–Rh(s)": [2.11], "C3–Rh(s)": [2.22], "C5–Rh(s)": [2.17], "C7–Rh(s)": [2.16], "C9–Rh(s)": [2.24]}, "own_bonds_Å": {"C1–C3": 1.48, "C3–C5": 1.44, "C5–C7": 1.48, "C1–C9": 1.47, "C7–C9": 1.44}, "bader_charge_e": -0.17, "bader_charges_e": {"C1": -0.08, "C3": -0.09, "C5": -0.09, "C7": -0.09, "C9": -0.09}, "work_function_eV": {"the_layer_alone": 4.59, "with_it": 4.25}, "wavenumbers_cm-1": "105 121 140 320 346 373 575 598 752 752 773 781 786 875 880 918 942 975 1020 1030 1218 1258 1283 1326 1351 3042 3074 3079 3088 3097", "to_the_nearest_spectators_Å": ["H6–I(l) 3.12", "H8–I(l) 3.14", "H4–I(l) 3.28"], "structure_Å": "C1 0.00 0.00 2.05; H2 -0.02 0.97 2.57; C3 -1.16 -0.91 2.12; H4 -2.14 -0.58 2.48; C5 -0.70 -2.26 2.18; H6 -1.27 -3.09 2.60; C7 0.78 -2.24 2.18; H8 1.38 -3.04 2.61; C9 1.19 -0.86 2.11; H10 2.16 -0.50 2.46; Rh(s) 0.02 0.46 -0.01; Rh(s) -1.33 -1.88 0.14; Rh(s) 1.38 -1.88 0.13; I(l) -2.68 -5.84 2.18; I(l) 2.73 -5.84 2.18; I(l) -5.37 -1.11 2.18"}, "run_times": ["a search for a fragment's layers with the learned potential PET-MAD (74 atoms): 710 s on 16 vCPUs (AMD EPYC).", "anneals by molecular dynamics, and relaxations with a learned potential, and not DFT (67 atoms): 91 s on one shared H100.", "relaxations with a learned potential, and not DFT, 2 runs (67 to 77 atoms): 1 to 2 s each on one shared H100.", "rev-vdW-DF2 relaxation of a slab in our DFT code, 9 runs (67 to 77 atoms): 32 to 223 s each on 16 vCPUs (AMD EPYC, Intel Xeon).", "rev-vdW-DF2 single point on a slab in our DFT code, with a search for lower electronic states, 3 runs (67 to 77 atoms): 73 to 230 s each on 16 vCPUs (AMD EPYC, Intel Xeon).", "a search for a fragment's poses with the learned potential PET-MAD (74 atoms): 224 s on 16 vCPUs (AMD EPYC).", "a search for a fragment's poses among spectators with the learned potential PET-MAD (77 atoms): 297 s on 16 vCPUs (AMD EPYC).", "r²SCAN+rVV10 single point on a slab in our DFT code, with a search for lower electronic states, 2 runs (67 to 77 atoms): 119 to 126 s each on 16 vCPUs (AMD EPYC).", "optB88-vdW single point on a slab in our DFT code, with a search for lower electronic states, 2 runs (67 to 77 atoms): 34 to 65 s each on 16 vCPUs (AMD EPYC).", "RPBE single point on a slab in our DFT code, with a search for lower electronic states, 2 runs (67 to 77 atoms): 30 to 41 s each on 16 vCPUs (AMD EPYC).", "rev-vdW-DF2 force constants of an adsorbate by finite differences in our DFT code, 2 runs (77 atoms): 641 to 1,232 s each on 16 vCPUs (Intel Xeon)."]}